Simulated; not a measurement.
{"formula": "Ag2MgSnSe4", "space_group": "I-42m", "property": "Pockels effect", "method": {"name": "r²SCAN perturbation theory for χ⁽²⁾, the Raman tensors and the Born charges, and r²SCAN+rVV10 finite displacements for the vibrations at Γ, in a clamped cell at 0 K and at low optical frequency", "program": "The DFT code, with our own scripts for combining those by Veithen, Gonze and Ghosez's formula", "known_error": "The error of these figures isn't known, since our tests against measurement counted no such run."}, "notes": ["The values leave out spin–orbit coupling.", "The remaining notes are on the crystal's structure and ground state.", "r²SCAN+rVV10 puts Cu's and Ag's filled d levels too high, so such a compound's gap is typically 0.6 to 1.1 eV too narrow, and can close."], "caution": "Some of these results are doubtful; see the notes after them.", "values": {"largest_r_pm_per_V": null, "largest_n3r_pm_per_V": null, "largest_n3r_over_the_permittivity_along_the_field_pm_per_V": null}, "structure": {"cell": {"a": 5.906, "c": 12.373}, "sites": [["Ag", "4d", 0, 0.5, 0.25], ["Mg", "2a", 0, 0, 0], ["Sn", "2b", 0, 0, 0.5], ["Se", "8i", 0.2475, 0.2475, 0.3788]], "relaxed_in": "r²SCAN+rVV10", "starting_structure": "a calculated one, made by putting other elements into a structure from the Materials Project or the Crystallography Open Database and relaxing it with the learned potential PET-OMat"}, "ground_state": {"method": "r²SCAN+rVV10", "program": "dft", "energy_above_hull_meV_per_atom": 32, "magnetic_order": "none"}, "notes_on_the_results": {"notes": ["This run failed a check, so its figures are only in these notes, as calculated, and aren't given as values. In r²SCAN+rVV10 the least direct gap is only 0.44 eV, under our limit of 0.7 eV, below which a response of third order depends strongly on the gap, and may not be converged.", "The electrons' response keeps r²SCAN's own gap, which is about 0.5 eV on its k-mesh, though a mesh can miss the band edges. The cell is clamped, as above its acoustic resonances, so the part that a piezoelectric strain adds is left out.", "r in pm/V, with its electrons' and its ions' parts in brackets, and x, y and z along a, b and c: r₄₁ = +3.68 (+1.94, +1.74), r₆₃ = +3.51 (+2.09, +1.42), and symmetry gives the rest.", "The largest coefficient for any polarisation of the light and direction of the field is 4.19 pm/V, for light polarised at θ = 54° from z and φ = 45° from x, and a field at θ = 57° from z and φ = 45° from x. The clamped permittivity along that field is 9.94.", "Of that coefficient, taken as positive, the electrons give +2.29 pm/V and the ions +1.89. The ions' largest parts come from the vibrations at 147 cm⁻¹ (+1.48 pm/V, with its kinetic energy 69% on Se and 29% on Ag), 222 cm⁻¹ (−0.55 pm/V, with 57% on Se and 42% on Sn) and 30 cm⁻¹ (+0.52 pm/V, with 39% on Ag, 38% on Se and 16% on Sn).", "The electrons' refractive index n at low frequency is 2.723 for light polarised across c and 2.820 along it. A field E changes the refractive index n by −n³rE/2.", "The product n³r reaches 87.9 pm/V, for about the same light and field as r.", "The ratio of n³r to the clamped permittivity along the field reaches 8.83 pm/V, for about the same light and field as r.", "The remaining notes are on the crystal's structure and ground state.", "Another structure of this formula, one from Alexandria in space group I-4, lies 13 meV per atom below the crystal."]}, "run_times": {"this_property": ["r²SCAN DFPT Raman tensors and χ⁽²⁾ with their ground state (8 atoms, 4×4×4 k-mesh, 7×7×7 k-mesh for the density and further k-points of its own for the field's response): 12 min on 16 vCPUs (AMD EPYC).", "r²SCAN+rVV10 finite-difference Γ-point phonons with their ground state (8 atoms, 200 k-points): 81 s on 16 vCPUs (AMD EPYC).", "r²SCAN DFPT permittivity and Born charges with their ground state (8 atoms, 200 k-points, further k-points of its own for the field's response): 39 s on 16 vCPUs (AMD EPYC).", "Together these used 3.7 vCPU-hours."]}}